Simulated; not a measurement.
{"formula": "Sc2Ir2Ga3", "space_group": "C2/m", "property": "relaxed structure and formation energy", "method": {"name": "r²SCAN", "program": "dft", "known_error": "On alloys and other crystals with few anions or none in our tests, it missed measured formation enthalpies by 0.05 eV per atom and volumes by 1.5% on average. Its competing phases and elements may have used any of our builds. Put on one zero, their energies agreed within 0.13 meV per atom in nine of ten, but about one magnetic run in fifty ended in another state."}, "notes": ["A learned potential took the relaxation's first steps, and DFT finished it. No distortion of lower symmetry was looked for, except any that an order of spins or orbitals brings, so the crystal may be unstable against one.", "The values with spin–orbit coupling rest on a further run, with no atom moved. All the others leave it out.", "The hull is built from a list of measured and predicted phases of these elements, in the same method. Most of those were relaxed by a learned potential and then loosely by DFT, which in a few left the potential's cell as it was.", "In our tests the cohesive energies of 22 transition metals missed by 0.4 eV per atom on average, and a compound carries its elements' errors in proportion.", "The states at the Fermi level are averaged over about 0.1 eV.", "A label such as Ga1 counts that element's sites, in the structure's order.", "The formation energy is relative to hcp Sc (ferromagnetic in r²SCAN, unlike the real metal; the moments lower that metal by about 40 meV per Sc atom), fcc Ir and α-Ga.", "Our list of phases has no other structure of this formula, so none was compared."], "values": {"formation_energy_eV_per_atom": -0.845, "energy_above_hull_meV_per_atom": 35, "cohesive_energy_eV_per_atom": 5.25, "band_gap_eV": 0.0, "states_at_fermi_level_per_eV_per_atom": 0.46, "unenhanced_sommerfeld_coefficient_mJ_per_K2_per_mol_of_atoms": 1.08, "density_g_per_cm3": 9.56, "volume_Å3_per_atom": 16.96, "magnetic_order": "none", "formation_energy_with_spin_orbit_eV_per_atom": -0.837, "band_gap_with_spin_orbit_eV": 0.0, "states_at_fermi_level_with_spin_orbit_per_eV_per_atom": 0.44, "dimensions_of_bonding": 3, "is_polar": false, "nearest_neighbours_Å": {"Ir–Ga": 2.53, "Sc–Ir": 2.8}, "neighbours": {"Sc": "4 Ir (2 at 2.80, 1 at 2.81 and 1 at 2.82 Å), 8 Ga at 2.93 to 3.27 Å and 2 Sc at 3.47 Å", "Ir": "5 Ga (2 at 2.53, 1 at 2.55 and 2 at 2.66 Å), 4 Sc (2 at 2.80, 1 at 2.81 and 1 at 2.82 Å) and 1 Ir at 2.97 Å", "Ga1": "4 Ir at 2.53 Å, 2 Ga at 2.77 Å and 6 Sc (2 at 3.05 and 4 at 3.15 Å) [distorted icosahedron]", "Ga2": "3 Ir (1 at 2.55 and 2 at 2.66 Å), 4 Ga (1 at 2.69, 1 at 2.77 and 2 at 2.99 Å) and 5 Sc (2 at 2.93, 1 at 2.97 and 2 at 3.27 Å)"}, "lowest_mixture_of_other_formulas": [{"formula": "Sc6Ir5Ga7", "space_group": "P6_3/mcm", "share_of_atoms": 0.836, "formation_energy_eV_per_atom": -0.943, "structure_is_from": "OQMD"}, {"formula": "Ir3Ga5", "space_group": "P-4n2", "share_of_atoms": 0.114, "formation_energy_eV_per_atom": -0.517, "structure_is_from": "the Materials Project"}, {"formula": "Sc2Ir3Ga9", "space_group": "Cmcm", "share_of_atoms": 0.05, "formation_energy_eV_per_atom": -0.663, "structure_is_by_analogy": true}], "energy_above_that_mixture_meV_per_atom": 35}, "structure": {"cell": {"a": 9.414, "b": 4.106, "c": 6.583, "beta": 111.03}, "sites": [["Sc", "4i", 0.3452, 0, 0.2189], ["Ir", "4i", 0.3611, 0, 0.7999], ["Ga", "2a", 0, 0, 0], ["Ga", "4i", 0.1269, 0, 0.4512]], "relaxed_in": "r²SCAN", "before_relaxation": {"source": "a calculated one from the Alexandria database", "space_group": "C2/m", "cell": {"a": 9.446, "b": 4.144, "c": 6.631, "beta": 110.78}, "sites": [["Sc", "4i", 0.3452, 0, 0.2181], ["Ir", "4i", 0.36, 0, 0.7999], ["Ga", "2a", 0, 0, 0], ["Ga", "4i", 0.1261, 0, 0.4512]]}}, "notes_on_the_results": {"notes": ["The relaxed crystal is itself among the listed phases, one from Alexandria.", "No lower state came from starting with parallel or opposed spins."]}, "run_times": {"relaxation_and_ground_state": ["The learned potential PET-MAD, first guess at the structure, which DFT may not use (7 atoms): 13 s on 4 vCPUs (AMD EPYC).", "r²SCAN single point, 6 runs (7 atoms): from 11 s to 16 s (both of those: 288 k-points, spin-polarised, light settings) on 4 vCPUs (AMD EPYC), summing to 84 s.", "r²SCAN single point, 5 runs: from 7 s (7 atoms, 800 k-points) to 19 s (14 atoms, 144 k-points, spin-polarised, light settings) on 16 vCPUs (AMD EPYC), summing to 63 s.", "r²SCAN relaxation, 2 runs (7 atoms): 12 s (324 k-points, 6 steps) and 16 s (800 k-points, 5 steps) on 16 vCPUs (AMD EPYC).", "r²SCAN single point with band energies (7 atoms, 400 k-points, bands at 482 k-points): 10 s on 16 vCPUs (AMD EPYC).", "r²SCAN single point with density of states (7 atoms, 196 k-points, 1,568-point k-mesh for the density of states): 10 s on 16 vCPUs (AMD EPYC).", "r²SCAN+SOC single point with density of states (7 atoms, 196 k-points, 1,568-point k-mesh for the density of states): 29 s on 16 vCPUs (AMD EPYC).", "Together these used 44 vCPU-minutes."]}}